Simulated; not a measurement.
{"formula": "InAl3P4", "space_group": "P-43m", "property": "a dopant's or impurity's charge states, levels and formation energy", "of": {"defect": "interstitial Cu"}, "series": ["Guests between the atoms in InAl3P4 (P-43m)", "Cu between the atoms in different crystals"], "results": {"r²SCAN": {"method": {"name": "r²SCAN supercell at one k-point, searched from several starting structures in PBEsol, corrected for its size, and set against HSE06's band edges, with the energies of the states that are stable or nearly so from a larger supercell of 96 atoms", "program": "VASP 6.6.1 for the supercells and the alignment of the band edges, and our DFT code for the host's permittivities, gap in HSE06 and competing phases, with our own scripts for the search, the relaxations and the size correction", "known_error": "As it's run here, against 10 measured levels of interstitials (all in Si or Ge), this method was 0.08 eV off on average, or 7% of the gap (18% at worst), where guessing mid-gap is 27% off. Any that it didn't find in the gap (2) count as at its edge. That passed our mark. The tests of the method as it's run here weren't blind: the calculation, and our rules for which values count, were refined after results on those cases had been seen, though nothing was fitted to them. Formation energies were checked only for 8 interstitial 3d metals in Si, and were 0.43 eV (16%) from measured ones on average, and mostly too low.", "formation_energies": "They are VASP's, all shifted by under 0.01 eV, which is our DFT code's difference from it on single points at a charge of +1, each with its own elements. That is because VASP's PAW files here are lighter."}, "values": {"host_band_gap_in_HSE06_eV": 2.4, "stable_charges": [1, 0], "transition_levels": [{"charges": "+1/0", "rests_on": "a hydrogen-like model with r²SCAN's band mass", "above_valence_band_eV": 2.32, "below_conduction_band_eV": 0.08, "kind": "shallow donor"}], "formation_energy_with_fermi_level_at_valence_band_top_eV": {"+1": -0.19, "0": 2.14, "-1": 4.72}, "formation_energy_with_fermi_level_in_mid_gap_eV": 1.01, "growth_for_these_energies": {"favours_the_defect": "most", "chemical_potentials_from_elements_at_0_K_eV": {"Cu": 0.0}, "in_equilibrium_with": ["elemental Cu"]}}, "bader_charges": {"method": "Bader's partition of r²SCAN's density in our DFT code, on VASP's structures and spins, in units of e. They are usually much smaller than formal charges.", "by_the_cell's_charge": {"+1": {"guest": 0.25, "nearest_neighbours": [{"element": "Al", "count": 4, "mean_charge": 2.21, "in_the_perfect_crystal": 2.2}, {"element": "P", "count": 4, "mean_charge": -1.88, "in_the_perfect_crystal": -1.89}]}}}, "second_code": {"method": "Our DFT code repeated the stable states in r²SCAN as single points on VASP's structures and spins, with its own PAW files and its own energies of the elements. It then searched each for a lower electronic state, with the spin free and the atoms held. The structures, the band edges, any change in a larger supercell and any hydrogen-like estimate are taken from the first calculation, so those aren't checked.", "formation_energy_from_the_elements_in_mid_gap": {"VASP_eV": 1.01, "dft_eV": 1.01, "difference_as_percent": 0.2}, "search_by_charge": {"+1": "It found no state more than 0.05 eV lower."}}}, "HSE06": {"method": {"name": "HSE06 supercell at one k-point, with the atoms relaxed from where r²SCAN left them after a search in PBEsol, and corrected for its size, with r²SCAN's changes of energy in a larger supercell of 96 atoms", "program": "Our DFT code, after the semilocal runs in VASP 6.6.1, with our own scripts for the search, the relaxations and the size correction", "known_error": "As it's run here, against 9 measured levels of interstitials (all in Si or Ge), this method was 0.13 eV off on average, or 12% of the gap (28% at worst), where guessing mid-gap is 26% off. Any that it didn't find in the gap (2) count as at its edge. That missed our pass mark, since it lacked over a fifth of the levels. It gave no value for 1 more. The tests of the method as it's run here weren't blind: the calculation, and our rules for which values count, were refined after results on those cases had been seen, though nothing was fitted to them."}, "values": {"host_band_gap_eV": 2.4, "stable_charges": [1, 0], "transition_levels": [{"charges": "+1/0", "rests_on": "a hydrogen-like model with r²SCAN's band mass", "above_valence_band_eV": 2.32, "below_conduction_band_eV": 0.08, "kind": "shallow donor"}]}, "second_code": {"method": "For a random sample, VASP repeated this study in HSE06 with its own PAW files, from the same structures of r²SCAN's, which it relaxed. It shares the host's gap, the step from the supercell's k-point to the valence-band top, the permittivity and r²SCAN's changes in a larger supercell. It tried only the spins that r²SCAN had, and made no search for a lower state.", "formation_energy_from_the_elements_in_mid_gap": {"dft_eV": 0.87, "VASP_eV": 0.85, "difference_as_percent": -2.3}, "result": "Neither code has a settled deep level."}}, "DD-RSH-CAM": {"method": {"name": "DD-RSH-CAM supercell at one k-point, with the atoms relaxed from where r²SCAN left them after a search in PBEsol, and corrected for its size, with r²SCAN's changes of energy in a larger supercell of 96 atoms", "program": "Our DFT code, after the semilocal runs in VASP 6.6.1, with our own scripts for the search, the relaxations and the size correction", "known_error": "As it's run here, against 9 measured levels of interstitials (all in Si or Ge), this method was 0.23 eV off on average, or 20% of the gap (54% at worst), and mostly too high, where guessing mid-gap is 26% off. Any that it didn't find in the gap (2) count as at its edge. That missed our pass mark, since it lacked over a fifth of the levels. It gave no value for 1 more. The tests of the method as it's run here weren't blind: the calculation, and our rules for which values count, were refined after results on those cases had been seen, though nothing was fitted to them."}, "values": {"host_band_gap_eV": 2.55, "stable_charges": [1, 0], "transition_levels": [{"charges": "+1/0", "rests_on": "a hydrogen-like model with r²SCAN's band mass", "above_valence_band_eV": 2.47, "below_conduction_band_eV": 0.08, "kind": "shallow donor"}]}, "second_code": {"method": "For a random sample, VASP repeated this study in DD-RSH-CAM with its own PAW files, from the same structures of r²SCAN's, which it relaxed. It shares the host's gap, the step from the supercell's k-point to the valence-band top, the permittivity and r²SCAN's changes in a larger supercell. It tried only the spins that r²SCAN had, and made no search for a lower state.", "result": "Neither code has a settled deep level."}}}, "agreement": "The functionals r²SCAN, HSE06 and DD-RSH-CAM agree that this defect can turn positive (a donor level), and that it is stable at a charge of +1 and 0. A level counts here however deep it is, and needn't dope the crystal. The one level that can be compared is (+1/0): r²SCAN, HSE06 and DD-RSH-CAM make it shallow by the same hydrogen-like model, and differ by under 1% of the gap. These results aren't independent: the hybrids start from r²SCAN's structures and spins, or from each other's, and try no other charge, and r²SCAN takes HSE06's band edges.", "formation_energy_from_the_elements_in_mid_gap": {"about": "The guest comes from its element at 0 K, and any atom that it replaces returns to its own, so no compound limits their chemical potentials. The Fermi level is in the middle of HSE06's gap, and each method has its own lowest charge there. The elements have r²SCAN's structures and magnetic orders in each method, but for weak moments and moves worth under 0.05 eV, and any change that r²SCAN found in a larger supercell is added in each. Unless it's noted otherwise, the r²SCAN and rev-vdW-DF2 values are VASP's, shifted by our DFT code's difference from it on single points in r²SCAN. The HSE06 value comes from the same code and supercells as its levels, with no dispersion forces. The rev-vdW-DF2 value comes from single points in VASP on r²SCAN's structures and spins, at each charge within 0.5 eV of the lowest in r²SCAN. HSE06's and rev-vdW-DF2's formation energies haven't been checked against measurements.", "r²SCAN": {"program": "VASP, shifted towards our DFT code", "charge": 1, "energy_eV": 1.01}, "HSE06": {"program": "our DFT code", "charge": 1, "energy_eV": 0.87, "by_charge_with_fermi_level_at_valence_band_top_eV": {"+1": -0.33}}, "rev-vdW-DF2": {"program": "VASP, shifted towards our DFT code", "charge": 1, "energy_eV": 1.1}, "agreement": {"on_the_sign": "they agree", "spread_eV": 0.23, "spread_as_percent_of_the_mean_size": 23}}, "explaining_quantities": {"about": "These are for the first supercell, and the charges that came out stable, except those whose energy is only an estimate. Each functional relaxes from the last one's structure, and stops once it's predicted to gain under 8 meV more (16 in r²SCAN, after its first step), so distances may be a few hundredths of an Å off its own minimum, or still the last one's. One k-point can split bonds that should be equal, by as much as 6% for a soft centre in a narrow gap, and so a splitting of that size doesn't show a real distortion. A guest's move off its site may be false too. Orbitals are Kohn–Sham ones at the supercell's one k-point, which misses the band edges, and count from that functional's own valence-band top with no correction for the cell's charge, so they aren't transition levels. The nearest atoms needn't all be bonded.", "host_band_edges_on_r²SCAN's_structure_with_the_mean_potentials_aligned": {"r²SCAN": {"valence_band_top_eV": 0.0, "conduction_band_bottom_eV": 2.06}, "HSE06": {"valence_band_top_eV": -0.28, "conduction_band_bottom_eV": 2.12}}, "host_static_permittivity_in_r²SCAN_principal_values": [10.2, 10.2, 10.2], "r²SCAN": {"moments_and_shares": "within VASP's atomic spheres", "by_charge": {"+1": {"no_atom_moved_in_this_functional": true, "nearest_atoms_Å": {"P": [2.34, 2.37, 2.37, 2.38], "Al": [2.79, 2.8, 2.81, 2.84, 2.86, 2.87]}, "largest_move_of_a_host_atom_Å": 0.11, "the_cell's_moment_μB": 0, "highest_filled_orbital": {"eV": -0.38, "percent_on_the_guest": 17}, "lowest_empty_orbital": {"eV": 2.26, "percent_on_the_guest": 17}}}}, "HSE06": {"moments_and_shares": "Hirshfeld's and Voronoi's, in our DFT code", "by_charge": {"+1": {"no_atom_moved_in_this_functional": true, "nearest_atoms_Å": {"P": [2.34, 2.37, 2.37, 2.39], "Al": [2.79, 2.8, 2.81, 2.84, 2.86, 2.87]}, "largest_move_of_a_host_atom_Å": 0.11, "the_cell's_moment_μB": 0, "highest_filled_orbital": {"eV": -0.45, "percent_on_the_guest": 4}, "lowest_empty_orbital": {"eV": 2.67, "percent_on_the_guest": 6}}}}, "DD-RSH-CAM": {"moments_and_shares": "Hirshfeld's and Voronoi's, in our DFT code", "by_charge": {"+1": {"nearest_atoms_Å": {"P": [2.35, 2.38, 2.38, 2.39], "Al": [2.81, 2.81, 2.82, 2.85, 2.86, 2.87]}, "largest_move_of_a_host_atom_Å": 0.11, "the_cell's_moment_μB": 0, "highest_filled_orbital": {"eV": -0.48, "percent_on_the_guest": 2}, "lowest_empty_orbital": {"eV": 2.86, "percent_on_the_guest": 4}}}}}, "structure": {"host": {"relaxed_in": "r²SCAN", "relaxed_by": "our DFT code", "cell": {"a": 5.579}, "sites": [["In", "1a", 0, 0, 0], ["Al", "3c", 0, 0.5, 0.5], ["P", "4e", 0.261, 0.261, 0.261]], "starting_structure": "an ordered model of a disordered alloy, made by putting other elements into a structure from the Materials Project or the Crystallography Open Database and relaxing it with the learned potential PET-OMat"}, "defect_in_r²SCAN": {"supercell_vectors_Å": [[-5.579, -5.579, 5.579], [-5.579, 5.579, 5.579], [-5.579, 0.0, -11.159]], "the_16_nearest_atoms_from_the_guest_by_charge_Å": {"+1": [["P", -1.34, -1.35, -1.36], ["P", -1.33, 1.39, 1.38], ["P", 1.4, -1.32, 1.38], ["P", 1.39, 1.39, -1.34], ["Al", 0.04, -2.79, 0.01], ["Al", -2.8, 0.03, 0.01], ["Al", 0.03, 0.03, -2.81], ["Al", 0.04, 0.04, 2.84], ["Al", 0.03, 2.85, 0.01], ["Al", 2.87, 0.04, 0.03], ["P", -1.29, -4.23, 1.34], ["P", -4.23, -1.31, 1.35], ["P", -4.22, 1.37, -1.33], ["P", -1.31, 1.37, -4.24], ["P", 1.37, -4.24, -1.32], ["P", 1.37, -1.3, -4.25]]}}}, "notes": {"on all the methods": ["Charges from +3 to −1 were calculated, in a supercell of 48 atoms whose images lie 9.7 Å apart. There, at one mean-value k-point, away from Γ, VASP relaxed 102 defect structures with PBEsol, and then, with r²SCAN, the best at each charge that the defect held. A relaxation stops, often at its first step in the second functional, once it is predicted to gain under 4 meV more in the first or 8 meV in the second (16 after its first step), and that gain is counted. One that runs out of steps may have up to 50 meV left. The size correction (after Kumagai and Oba) uses a static permittivity of 10.2. Of the structures in PBEsol, 72 began from random places, at charges of +1, 0 and −1, and seven of these came to no usable end. An earlier best structure at each such charge was also relaxed further in PBEsol, towards a tolerance of 0.2 meV. Where PBEsol left other forms near the best there, the lowest few were relaxed in r²SCAN too. Last, four in PBEsol began from the best structure of a nearby charge. That stage, with its finds carried to nearby charges, lowered the first supercell's own state by 0.09 eV at −1.", "Only its likeliest places and some random ones were calculated, so a lower one may have been missed.", "A guest that takes a host atom's site, and leaves that atom between the others, can count as this defect too, but the search often misses such forms. The values aren't compared with those of the two as separate defects, which may cost less.", "Only the nearest neighbours are listed, so longer bonds may be left out.", "Every value leaves out spin–orbit coupling, which in r²SCAN narrows the host's gap by 0.04 eV (2%).", "The host was relaxed with its symmetry kept. On a coarser k-mesh that both codes took, VASP's gap with the supercell's PAW files differs from our DFT code's in HSE06 by +0.001 eV (+0.1%), and in DD-RSH-CAM by +0.004 eV (+0.1%).", "DD-RSH-CAM's share of exact exchange comes from the electronic permittivity in r²SCAN, and wasn't made self-consistent. Fitted to the screening in the random-phase approximation on r²SCAN's bands, its inverse range is 1.23 Å⁻¹.", "The search can still miss a lower structure. In 91 settled defects of a random sample, twelve further random starting structures at each charge that they held lowered the least energy at some Fermi level by over 0.1 eV in 11, in r²SCAN's first supercell. The median of those falls was 0.4 eV (17% of the gap), and the largest 1.9 eV. Counting unstable charges too, 27 of 424 states fell by over 0.1 eV. This record's search had one more round than was tested there, and how often that still misses a structure wasn't measured.", "At a charge of −1, the search's last stage replaced its earlier state, for a gain of under 0.5 eV. That earlier state could still be the lower in a larger supercell or a hybrid.", "To scale any error here, 0.1 eV is 4.2% of this crystal's gap in HSE06. The tests and other runs of ours that the methods' notes cite mostly used earlier builds of the programs."], "on r²SCAN": ["Aligned by the mean electrostatic potential, HSE06's valence-band top lies 0.28 eV below r²SCAN's, and its conduction-band bottom 0.06 eV above r²SCAN's, whose gap is 2.06 eV with the supercell's settings. Unless it is said below, a deep level stays put while those edges move, so its depth changes by that edge's shift.", "With r²SCAN, VASP also relaxed the states that are stable or nearly so in a larger supercell, of 96 atoms whose images lie 13.7 Å apart, and corrected them likewise. That changed their energies by +0.01 eV at +1, +0.04 eV at 0 and −0.01 eV at −1. The results include those changes, while the structures are the first cell's. Any other charge takes the change of the nearest one that was repeated. Counting from the valence-band top, the first cell alone gave (+1/0) shallow, about 0.078 eV from the conduction-band bottom by a hydrogen-like model.", "The level (+1/0) is shallow: no deeper state of its electron was found by a search that began in PBEsol, and a hydrogen-like model with a calculated band mass of 0.6 free-electron masses binds it by roughly 0.078 eV. No negative state was found to be stable in the gap (though the crossing (+1/−1) lies only 0.05 eV inside the conduction band).", "At a charge of +1, it has 4 P at 2.34 to 2.38 Å and 4 Al at 2.79 to 2.84 Å.", "At a charge of −1 it or the atoms near it can rearrange, but the best such structure that was found misses being stable by 0.18 eV where it comes nearest: it has 3 P at 2.36 Å, 3 Al at 2.39 Å and 1 In at 2.72 Å.", "Where Cu has a partly filled d or f shell, its levels are less sure, since r²SCAN misplaces such a shell.", "With the Fermi level less than 0.19 eV above the valence-band top its energy is below zero, so it would form until it had pushed the Fermi level back.", "HSE06 often makes so wide a gap too narrow, by a few tenths of an eV or, in the widest, by over 2 eV, so levels may lie further from one edge or both than is given, and one just inside the true gap may be missed. The edges' error also passes into the formation energies of charged states, and of those with a shallow or localised carrier.", "The chemical potentials rest on energies at 0 K in r²SCAN, by our DFT code, of the elements, the host and any competing phases, each relaxed within its symmetry and searched for lower magnetic states in small cells. Those phases were picked from lists of known and predicted crystals by earlier calculations and learned potentials' estimates, so one may have been missed. Unmeasured cells that seem to be only the host with a little of the guest weren't counted."], "on HSE06": ["Our DFT code then relaxed the perfect cell and four of the defect's structures in HSE06, on the same lattice. The perfect cell's atoms moved by up to 0.01 Å, which gained 0.00 eV, and the defect's structures were given the same moves beforehand. The valence-band top and the gap of 2.40 eV are HSE06's by our DFT code for the crystal's own cell, whose atoms were relaxed likewise, but on a k-mesh and with its symmetry kept. That hardly changed the gap.", "At each structure's end our DFT code searched for a lower electronic state, with the net spin free. The atoms were held in that search, so it can miss a state that is lower only once they have moved. For the states that count it found none more than 0.03 eV lower.", "With r²SCAN, VASP also relaxed the states that are stable or nearly so in a larger supercell, of 96 atoms whose images lie 13.7 Å apart, and corrected them likewise. That changed their energies by +0.01 eV at +1, +0.04 eV at 0 and −0.01 eV at −1. HSE06 wasn't run in that cell, and its energies at those charges are given the same changes. Any other charge takes the change of the nearest one that was repeated.", "As the Fermi level rises through the gap, the defect's charge goes from +1 to 0. (+1/0) is shallow: no deeper state of its electron was found, and a hydrogen-like model with a calculated band mass of 0.6 free-electron masses binds it by roughly 0.078 eV. No negative state was found to be stable in the gap (though the crossing (+1/−1) lies only 0.12 eV inside the conduction band).", "Counting from the valence-band top, the study from r²SCAN's energies, in the same gap, has (+1/0) shallow, about 0.078 eV from the conduction-band bottom by a hydrogen-like model.", "At a charge of +1, it has 4 P at 2.34 to 2.39 Å and 5 Al at 2.79 to 2.86 Å.", "At a charge of −1 it can rearrange, but the best such structure that was found misses being stable by 0.31 eV where it comes nearest: it has 3 P at 2.36 Å, 3 Al at 2.39 Å and 1 In at 2.71 Å.", "The defect's own relaxation in HSE06 gained 0.00 eV at +1, 0.00 eV at 0 and 0.01 eV at −1.", "Where Cu has a partly filled d or f shell, its levels are less sure, since its starting structures and spins come from semilocal functionals, and a hybrid too can misplace such a shell.", "A shallow level's depth isn't the hybrid's own, since the model takes the mass and permittivity that the study in r²SCAN used. HSE06 often makes so wide a gap too narrow, by a few tenths of an eV or, in the widest, by over 2 eV, so levels may lie further from one edge or both than is given, and one just inside the true gap may be missed."], "on DD-RSH-CAM": ["Our DFT code then relaxed the perfect cell and four of the defect's structures in DD-RSH-CAM, on the same lattice. The perfect cell's atoms hardly moved. The valence-band top and the gap of 2.55 eV are DD-RSH-CAM's by our DFT code for the crystal's own cell, whose atoms were relaxed likewise, but on a k-mesh and with its symmetry kept. That hardly changed the gap. DD-RSH-CAM's share of exact exchange falls from 100% at short range to 13% at long range, which is the inverse of the crystal's electronic permittivity, and is half way between at 0.4 Å.", "At each structure's end our DFT code searched for a lower electronic state, with the net spin free. The atoms were held in that search, so it can miss a state that is lower only once they have moved. For the states that count it found none more than 0.03 eV lower.", "With r²SCAN, VASP also relaxed the states that are stable or nearly so in a larger supercell, of 96 atoms whose images lie 13.7 Å apart, and corrected them likewise. That changed their energies by +0.01 eV at +1, +0.04 eV at 0 and −0.01 eV at −1. DD-RSH-CAM wasn't run in that cell, and its energies at those charges are given the same changes. Any other charge takes the change of the nearest one that was repeated.", "As the Fermi level rises through the gap, the defect's charge goes from +1 to 0. (+1/0) is shallow: no deeper state of its electron was found, and a hydrogen-like model with a calculated band mass of 0.6 free-electron masses binds it by roughly 0.078 eV. No negative state was found to be stable in the gap (though the crossing (+1/−1) lies only 0.13 eV inside the conduction band).", "Counting from the valence-band top, the study from r²SCAN's energies, in HSE06's gap of 2.4 eV, has (+1/0) shallow, about 0.078 eV from the conduction-band bottom by a hydrogen-like model.", "At a charge of +1, it has 4 P at 2.35 to 2.39 Å and 6 Al at 2.81 to 2.87 Å.", "At a charge of −1 it can rearrange, but the best such structure that was found misses being stable by 0.34 eV where it comes nearest: it has 3 P at 2.37 Å, 3 Al at 2.40 Å and 1 In at 2.75 Å.", "The defect's own relaxation in DD-RSH-CAM gained 0.01 eV at +1, 0.01 eV at 0 and 0.03 eV at −1.", "Where Cu has a partly filled d or f shell, its levels are less sure, since its starting structures and spins come from semilocal functionals, and a hybrid too can misplace such a shell.", "These further numbers aren't settled. Another state at a charge of 0 isn't counted, since some of the charge is in a band. If it is counted, then by DD-RSH-CAM's own states, at +1, 0 and −1, (+1/0) lies 0.05 eV below the conduction-band bottom. The energy of so spread an electron depends on the cell. At its one k-point, the perfect crystal's lowest empty level lies 0.44 eV above the conduction-band bottom, and the electron gains up to 0.23 eV by exchange with itself.", "A shallow level's depth isn't the hybrid's own, since the model takes the mass and permittivity that the study in r²SCAN used."]}, "run_times": ["HSE06 single point, with a search for lower states, in our DFT code (48 atoms): 131 s on 8 vCPUs (Intel Xeon).", "HSE06 relaxation, with a search for lower states, in our DFT code, 5 runs (48 to 49 atoms): 119 to 208 s each on 8 vCPUs (AMD EPYC, Intel Xeon).", "HSE06 band edges of the host in our DFT code, 2 runs (8 atoms): 6 to 10 s each on 16 vCPUs (AMD EPYC, Intel Xeon).", "HSE06 relaxation of the host's own cell in our DFT code (8 atoms): 13 s on 8 vCPUs (AMD EPYC).", "DD-RSH-CAM single point, with a search for lower states, in our DFT code (48 atoms): 297 s on 8 vCPUs (Intel Xeon).", "DD-RSH-CAM relaxation, with a search for lower states, in our DFT code, 5 runs (48 to 49 atoms): 64 to 1,420 s each on 8 vCPUs (AMD EPYC, Intel Xeon).", "DD-RSH-CAM band edges of the host in our DFT code, 2 runs (8 atoms): 11 to 21 s each on 16 vCPUs (Intel Xeon).", "DD-RSH-CAM relaxation of the host's own cell in our DFT code (8 atoms): 36 s on 8 vCPUs (Intel Xeon).", "HSE06 single point of a reference in our DFT code (1 atoms): 14 s on 8 vCPUs (AMD EPYC).", "r²SCAN single point, with a search for lower states, in our DFT code, 2 runs (48 to 49 atoms): 23 to 26 s each on 8 vCPUs (AMD EPYC).", "r²SCAN single point of a reference in our DFT code (1 atoms): 4 s on 8 vCPUs (AMD EPYC)."]}